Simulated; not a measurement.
{"formula": "Zr6TiRh5", "space_group": "Immm", "property": "Bader charges", "method": {"name": "r²SCAN, with Bader's analysis of the density", "program": "our DFT code", "known_error": "In our tests on over 100 crystals, our DFT code's and VASP's mean charges of an element differed by 0.01 e in the median, and by about 0.3 e at most, in perchlorates, where our DFT code's match a calculation with all the electrons."}, "notes": ["Sites are numbered by element in the order of the structure's list, and are given only where an element's atoms differ by 0.05 e or more.", "A Bader charge is not an oxidation state: in a salt it's usually smaller, and in an alloy it also counts how the atoms share the space.", "Our own script averages the atoms' charges, and gives any maximum of the density on a bond between two like atoms of a non-metal or metalloid to those atoms.", "Electrons between the atoms, as in an electride, count as an atom's unless the density has a maximum there.", "The remaining notes are on the crystal's structure and ground state.", "r²SCAN can give a metal moments that are too large, or that the real one lacks, and can choose the wrong order."], "structure": {"cell": {"a": 4.636, "b": 6.659, "c": 13.981}, "sites": [["Zr", "4g", 0, 0.2582, 0], ["Zr", "8l", 0, 0.246, 0.3312], ["Ti", "2b", 0, 0.5, 0.5], ["Rh", "2c", 0.5, 0.5, 0], ["Rh", "4i", 0, 0, 0.1581], ["Rh", "4j", 0.5, 0, 0.3271]], "relaxed_in": "r²SCAN", "starting_structure": "a calculated one from the Alexandria database"}, "values": {"mean_charges_e": {"Zr": 1.39, "Ti": 0.51, "Rh": -1.78}, "charges_of_unlike_sites_e": {"Zr1": 1.33, "Zr2": 1.43, "Rh1": -1.9, "Rh2": -1.88, "Rh3": -1.61}, "mean_basin_volumes_Å3": {"Zr": 14.4, "Ti": 13.9, "Rh": 23.1}}, "ground_state": {"method": "r²SCAN", "program": "our DFT code", "energy_above_hull_meV_per_atom": 77, "magnetic_order": "ferromagnetic"}, "run_times": {"this_property": ["Our DFT code, r²SCAN single point with Bader charges (12 atoms, 576 k-points, spin-polarised): 91 s on 16 vCPUs (Intel Xeon)."]}}